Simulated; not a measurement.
{"formula": "Hf2ZrCu4Ge4", "space_group": "Immm", "property": "relaxed structure and formation energy", "method": {"name": "r²SCAN", "program": "dft", "known_error": "On alloys and other crystals with few anions or none in our tests, it missed measured formation enthalpies by 0.05 eV per atom and volumes by 1.5% on average. Its competing phases and elements may have used any of our builds. Put on one zero, their energies agreed within 0.13 meV per atom in nine of ten, but about one magnetic run in fifty ended in another state."}, "notes": ["A learned potential took the relaxation's first steps, and DFT finished it. No distortion of lower symmetry was looked for, except any that an order of spins or orbitals brings, so the crystal may be unstable against one.", "The values with spin–orbit coupling rest on a further run, with no atom moved. All the others leave it out.", "The hull is built from a list of measured and predicted phases of these elements, in the same method. Most of those were relaxed by a learned potential and then loosely by DFT, which in a few left the potential's cell as it was.", "In our tests the cohesive energies of 22 transition metals missed by 0.4 eV per atom on average, and a compound carries its elements' errors in proportion.", "The states at the Fermi level are averaged over about 0.1 eV.", "A label such as Ge1 counts that element's sites, in the structure's order.", "The formation energy is relative to hcp Hf, ω-Zr (lower in r²SCAN than its usual form), fcc Cu and diamond Ge.", "Our list of phases has no other structure of this formula, so none was compared."], "values": {"formation_energy_eV_per_atom": -0.448, "energy_above_hull_meV_per_atom": 36, "cohesive_energy_eV_per_atom": 4.95, "band_gap_eV": 0.0, "states_at_fermi_level_per_eV_per_atom": 0.4, "unenhanced_sommerfeld_coefficient_mJ_per_K2_per_mol_of_atoms": 0.94, "density_g_per_cm3": 9.68, "volume_Å3_per_atom": 15.49, "magnetic_order": "none", "formation_energy_with_spin_orbit_eV_per_atom": -0.447, "band_gap_with_spin_orbit_eV": 0.0, "states_at_fermi_level_with_spin_orbit_per_eV_per_atom": 0.41, "dimensions_of_bonding": 3, "is_polar": false, "nearest_neighbours_Å": {"Cu–Ge": 2.37, "Zr–Ge": 2.79, "Hf–Ge": 2.88}, "neighbours": {"Hf": "6 Ge (4 at 2.88 and 2 at 2.89 Å), 6 Cu (4 at 2.88 and 2 at 2.98 Å), 1 Hf at 3.27 Å and 2 Zr at 3.64 Å [2 more Ge at 3.48 Å]", "Zr": "6 Ge (4 at 2.79 and 2 at 2.86 Å), 8 Cu at 3.26 Å and 4 Hf at 3.64 Å", "Cu": "4 Ge (1 at 2.37, 2 at 2.42 and 1 at 2.48 Å), 1 Cu at 2.52 Å, 3 Hf (2 at 2.88 and 1 at 2.98 Å) and 2 Zr at 3.26 Å [2 more Cu at 2.96 Å]", "Ge1": "2 Cu at 2.37 Å, 1 Ge at 2.59 Å, 2 Zr at 2.79 Å and 4 Hf at 2.88 Å", "Ge2": "6 Cu (4 at 2.42 and 2 at 2.48 Å), 1 Zr at 2.86 Å and 2 Hf at 2.89 Å"}, "shortest_distances_of_other_pairs_Å": {"Zr–Zr": 3.96}, "lowest_mixture_of_other_formulas": [{"formula": "HfCuGe", "space_group": "I4/mmm", "share_of_atoms": 0.545, "formation_energy_eV_per_atom": -0.549, "structure_is_from": "the Materials Project"}, {"formula": "ZrCuGe2", "space_group": "P4/nmm", "share_of_atoms": 0.364, "formation_energy_eV_per_atom": -0.508, "structure_is_from": "the Materials Project"}, {"formula": "Cu", "share_of_atoms": 0.091}], "energy_above_that_mixture_meV_per_atom": 36}, "structure": {"cell": {"a": 3.965, "b": 6.512, "c": 13.2}, "sites": [["Hf", "4i", 0, 0, 0.3763], ["Zr", "2b", 0, 0.5, 0.5], ["Cu", "8l", 0, 0.1932, 0.1714], ["Ge", "4g", 0, 0.3015, 0], ["Ge", "4j", 0.5, 0, 0.2169]], "relaxed_in": "r²SCAN", "before_relaxation": {"source": "a calculated one from the Open Quantum Materials Database", "space_group": "Immm", "cell": {"a": 3.995, "b": 6.537, "c": 13.3}, "sites": [["Hf", "4i", 0, 0, 0.3763], ["Zr", "2b", 0, 0.5, 0.5], ["Cu", "8l", 0, 0.1933, 0.1706], ["Ge", "4g", 0, 0.3022, 0], ["Ge", "4j", 0.5, 0, 0.2171]]}}, "notes_on_the_results": {"notes": ["No lower state came from starting with parallel or opposed spins."]}, "run_times": {"relaxation_and_ground_state": ["The learned potential PET-MAD, first guess at the structure, which DFT may not use (11 atoms): 11 s on 4 vCPUs (AMD EPYC).", "r²SCAN single point, 8 runs (11 atoms): from 12 s (192 k-points, light settings) to 36 s (540 k-points) on 4 vCPUs (AMD EPYC), summing to 2.9 min.", "r²SCAN single point, 4 runs (22 atoms, spin-polarised, light settings): from 19 s (96 k-points) to 30 s (144 k-points) on 16 vCPUs (AMD EPYC), summing to 98 s.", "r²SCAN relaxation (11 atoms, 240 k-points, 6 steps): 15 s on 16 vCPUs (Intel Xeon).", "r²SCAN single point with band energies (11 atoms, 240 k-points, bands at 210 k-points): 17 s on 16 vCPUs (Intel Xeon).", "r²SCAN single point with density of states (11 atoms, 135 k-points, 1,080-point k-mesh for the density of states): 13 s on 16 vCPUs (AMD EPYC).", "r²SCAN+SOC single point with density of states (11 atoms, 135 k-points, 1,080-point k-mesh for the density of states): 48 s on 16 vCPUs (Intel Xeon).", "Together these used 63 vCPU-minutes."]}}